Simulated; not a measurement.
{"formula": "C7H9N3O", "space_group": "P2_1/c", "property": "effective masses", "method": {"name": "r²SCAN+rVV10 without spin–orbit coupling or phonons, as the bare bands' conductivity masses, averaged over each edge's carriers at 300 K", "program": "The DFT code and BoltzTraP2 26.3.1"}, "notes": ["A carrier's mass is the harmonic mean over directions.", "The distance to the next band is the least at one k-point, among the states within 0.1 eV of the edge.", "Values are capped at 50 mₑ. A heavier mass is only rough, and the interpolation's noise can make it far too light.", "Coordinates of k are in the reciprocal axes of the conventional cell.", "The remaining notes are on the crystal's structure and ground state.", "In a crystal of molecules, the gap in r²SCAN+rVV10 was typically 35 to 45% narrower than by G₀W₀ in our tests."], "caution": "Some of these results are doubtful; see the notes after them.", "structure": {"cell": {"a": 5.051, "b": 14.101, "c": 10.047, "beta": 105.04}, "sites": [["C", "4e", 0.0112, 0.0476, 0.1905], ["C", "4e", 0.0293, 0.6926, 0.4614], ["C", "4e", 0.0751, 0.2228, 0.5055], ["C", "4e", 0.1204, 0.1357, 0.1469], ["C", "4e", 0.3361, 0.191, 0.5804], ["C", "4e", 0.3822, 0.1665, 0.2189], ["C", "4e", 0.4895, 0.2508, 0.1867], ["H", "4e", 0.0448, 0.678, 0.0758], ["H", "4e", 0.2342, 0.6724, 0.5189], ["H", "4e", 0.2521, 0.1288, 0.8715], ["H", "4e", 0.3091, 0.541, 0.4883], ["H", "4e", 0.3234, 0.069, 0.4687], ["H", "4e", 0.3373, 0.061, 0.7572], ["H", "4e", 0.3063, 0.7267, 0.7578], ["H", "4e", 0.3786, 0.5834, 0.8972], ["H", "4e", 0.5016, 0.1225, 0.3013], ["O", "4e", 0.1119, 0.0096, 0.3046], ["N", "4e", 0.2087, 0.509, 0.3984], ["N", "4e", 0.3518, 0.0675, 0.8601], ["N", "4e", 0.4302, 0.1052, 0.5532]], "relaxed_in": "r²SCAN+rVV10", "starting_structure": "a measured one from the Crystallography Open Database"}, "values": {"electron_mass_mₑ": 2.5, "electron_masses_by_direction_mₑ": {"along b": 1.5, "at 29° from [101]": 2.5, "at 9° from [10−1]": 7.0}, "electron_density_of_states_mass_mₑ": 2.7, "effective_density_of_conduction_states_at_300_K_per_cm3": 1.1e+20, "conduction_bottom_at": "Γ", "distance_to_the_next_conduction_band_eV": 0.04, "hole_mass_mₑ": 4.8, "hole_masses_by_direction_mₑ": {"along a": 3.0, "along b": 3.5, "normal to the ab plane": "over 50"}, "hole_density_of_states_mass_mₑ": 7.6, "effective_density_of_valence_states_at_300_K_per_cm3": 5.2e+20, "valence_top_at": "near k = (0.5, 0.42, 0)", "distance_to_the_next_valence_band_eV": 0.0}, "ground_state": {"method": "r²SCAN+rVV10", "program": "dft", "energy_above_hull_meV_per_atom": 180, "magnetic_order": "none"}, "notes_on_the_results": {"notes": ["Holes, whose edge lies at a point near k = (0.5, 0.42, 0): 3.02 mₑ along a, 3.45 along b and 120 normal to the ab plane, with a harmonic mean of 4.76. Their density-of-states mass, with all bands and valleys, is 7.57 mₑ. At the edge's own wavevector, the next band lies 0.01 eV lower. Among the states within 0.1 eV of the edge, that vertical distance falls to zero.", "The remaining notes are on the crystal's structure and ground state.", "Its volume ends 6% smaller and its cell's a ends 7% shorter than in the measured structure from which it began. The calculation leaves out thermal and zero-point expansion."], "on_the_method": {"known_error": "We have no test on crystals of molecules or on bands as narrow as its holes', whose masses depend strongly on the functional, and whose real carriers often hop as small polarons."}}, "run_times": {"this_property": ["r²SCAN+rVV10 single point with band energies, 6 runs (80 atoms, 16 k-points): from 17 s (bands at 1 k-point) to 2.8 min (bands at 320 k-points) on 16 vCPUs, summing to 7.5 min.", "BoltzTraP2, band interpolation and Boltzmann transport (80 atoms, 9 bands, 476 irreducible k-points): 4 s on 4 vCPUs (AMD EPYC).", "Together these used 2.0 vCPU-hours."]}}